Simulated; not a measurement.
{"formula": "MgPSeS2", "space_group": "C2/m", "property": "orbital make-up of the electronic states", "method": {"name": "r²SCAN+rVV10, with Löwdin's projections of the states", "program": "our DFT code", "known_error": "In our tests on 61 crystals, our DFT code and VASP agreed within 0.05 eV on a centre and 1 point on a share nine times in ten, but another choice of orbitals often changes a share by 10 to 60% of itself, and typically moves a centre by 0.1 eV, or by 0.3 for an early metal's d and 0.7 for a metal's p."}, "notes": ["Our DFT code projects the states on free atoms' orbitals, made orthogonal by Löwdin's method, and our own script averages over energy, so counts and shares are approximate.", "A shell's centre is the mean energy of the middle 80% of its filled states, over all its element's atoms, and its marks are the means around their 10% and 90% points. Its count includes its share of the bonds, so a formally empty shell has one too.", "Energies are from the valence-band top, and states are counted down to −17 eV. A shell may have gaps between its marks, so its centre is a mean and needn't be a level. Weight in a distant band can pull a mark far out, and the centre too.", "The shares of the highest filled and the lowest empty state are means over any states that are degenerate with them. Those within 0.3 eV can differ, since a flatter band nearby can outweigh that state.", "These states are calculated without spin–orbit coupling, which would split Se 4p.", "The remaining notes are on the crystal's structure and ground state.", "The gap in r²SCAN+rVV10 is typically 20 to 30% too narrow, by our tests."], "caution": "Some of these results are doubtful; see the notes after them.", "structure": {"cell": {"a": 6.222, "b": 10.607, "c": 6.987, "beta": 106.26}, "sites": [["Mg", "4g", 0, 0.1696, 0], ["P", "4i", 0.4397, 0, 0.836], ["Se", "4i", 0.2545, 0, 0.2606], ["S", "8j", 0.2409, 0.3385, 0.239]], "relaxed_in": "r²SCAN+rVV10", "starting_structure": "a calculated one from the Open Quantum Materials Database"}, "values": {"filled_shells": {"P 3p": {"electrons_per_atom": 3.0, "centre_eV": null, "lower_mark_eV": null, "upper_mark_eV": -2.6}, "Se 4p": {"electrons_per_atom": 4.7, "centre_eV": -1.89, "lower_mark_eV": -5.3, "upper_mark_eV": -0.4}, "S 3p": {"electrons_per_atom": 4.8, "centre_eV": -2.47, "lower_mark_eV": -5.8, "upper_mark_eV": -0.7}}, "shares_within_0.3_eV_of_the_valence_band_top_percent": {"Se 4p": 52, "S 3p": 44, "P 3p": 1, "the rest": 3}, "shares_within_0.3_eV_of_the_conduction_band_bottom_percent": {"S 3p": 24, "P 3p": 20, "Se 4p": 17, "the rest": 40}, "shares_of_the_highest_filled_state_percent": {"S 3p": 51, "Se 4p": 47, "the rest": 1}, "shares_of_the_lowest_empty_state_percent": {"S 3p": 24, "P 3p": 19, "Se 4p": 16, "the rest": 41}}, "ground_state": {"method": "r²SCAN+rVV10", "program": "our DFT code", "energy_above_hull_meV_per_atom": 5, "magnetic_order": "none"}, "notes_on_the_results": {"notes": ["Part of P 3p lies far down, among the s bands, which pull its lower mark down to −13.0 eV, and can pull its centre too, which comes out at −6.92 eV, so neither is given as a value.", "The rest of the states lies in shells that aren't named, such as most elements' outer s, or in no orbital, as between the atoms. At the conduction-band bottom it is so large that the named shells are a poor description. Most metals' empty p shells aren't projected on, so their neighbours' counts and shares take in part of that weight."]}, "run_times": {"this_property": ["Our DFT code, r²SCAN+rVV10 single point with density of states (10 atoms, 100 k-points, 1,089-point k-mesh for the density of states): 25 s on 16 vCPUs (AMD EPYC)."]}}